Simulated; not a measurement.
{"formula": "Sn7GeO16", "space_group": "Immm", "property": "Seebeck coefficient against doping and temperature", "of": {"carriers": "electrons"}, "method": {"name": "Boltzmann equation at a constant relaxation time, on HSE06's bands with spin–orbit coupling, as our own script fitted them to its levels and r²SCAN's", "program": "The DFT code and BoltzTraP2 26.3.1"}, "notes": ["BoltzTraP2 interpolated the bands from 88 k-points that symmetry leaves distinct, and misses further points near the edges by about 1 meV.", "Each mass is that of one parabolic band with as many electrons and the same conductivity or Seebeck coefficient.", "The values without an axis are for grains of all orientations side by side.", "While one sign of carrier conducts, the coefficient depends on how the relaxation time changes with energy, and not on its length. The second set of values has scattering in proportion to the density of states, which in doped crystals missed measurements by more, nearly always falling short, and sometimes had the wrong sign.", "The highest power factor is sought among the dopings of 10¹⁷ to 10²¹ per cm³ that give the coefficient the carriers' own sign, and leave the Fermi level within 0.5 eV of the gap.", "Doping only moves the Fermi level in the static crystal's bands, which is crude at 10²¹ per cm³. Phonon drag and polarons are left out, and whether the crystal can be so doped or so heated isn't calculated.", "The remaining notes are on the crystal's structure and ground state.", "The gap of an oxide of Zn, Cd, In or tetravalent Sn in r²SCAN is often half the real one."], "caution": "Some of these results are doubtful; see the notes after them.", "structure": {"cell": {"a": 6.671, "b": 6.682, "c": 12.634}, "sites": [["Sn", "2a", 0, 0, 0], ["Sn", "4i", 0, 0, 0.2544], ["Sn", "4j", 0.5, 0, 0.1233], ["Sn", "4j", 0.5, 0, 0.3765], ["Ge", "2c", 0.5, 0.5, 0], ["O", "4e", 0.3035, 0, 0], ["O", "4f", 0.2051, 0.5, 0], ["O", "8l", 0, 0.1872, 0.3849], ["O", "8l", 0, 0.1944, 0.1268], ["O", "8m", 0.3064, 0, 0.2491]], "relaxed_in": "r²SCAN", "starting_structure": "an ordered model of a disordered alloy, made by putting other elements into a structure from the Materials Project or the Crystallography Open Database and relaxing it with the learned potential PET-OMat"}, "values": {"net_doping_per_cm3": [1e+18, 1e+19, 1e+20, 1e+21], "seebeck_coefficient_microvolt_per_K": {"300 K": [-306, -131, -34, null], "600 K": [-397, -207, -66, null], "900 K": [-450, -257, -96, null]}, "seebeck_coefficient_with_scattering_by_density_of_states_microvolt_per_K": {"300 K": [-256, -95, -18, null], "600 K": [-347, -163, -39, null], "900 K": [-400, -209, -60, null]}, "seebeck_coefficient_by_axis_microvolt_per_K": {"a": {"300 K": [-306, -131, -34, null], "600 K": [-397, -207, -66, null], "900 K": [-450, -257, -96, null]}, "b": {"300 K": [-306, -131, -34, null], "600 K": [-397, -207, -66, null], "900 K": [-450, -257, -96, null]}, "c": {"300 K": [-307, -132, -34, null], "600 K": [-397, -208, -67, null], "900 K": [-451, -257, -96, null]}}, "conductivity_over_relaxation_time_1e18_per_ohm_m_s": {"300 K": [0.12, 1.2, 11, null], "600 K": [0.12, 1.1, 10, null], "900 K": [0.11, 1.1, 10, null]}, "conductivity_over_relaxation_time_by_axis_1e18_per_ohm_m_s": {"a": {"300 K": [0.11, 1.1, 10, null], "600 K": [0.11, 1.1, 9.9, null], "900 K": [0.11, 1.0, 9.7, null]}, "b": {"300 K": [0.11, 1.1, 9.6, null], "600 K": [0.11, 1.0, 9.5, null], "900 K": [0.1, 1.0, 9.4, null]}, "c": {"300 K": [0.14, 1.3, 12, null], "600 K": [0.13, 1.3, 12, null], "900 K": [0.13, 1.3, 12, null]}}, "fermi_level_above_the_conduction_band_bottom_eV": {"300 K": [-0.02, 0.06, 0.31, null], "600 K": [-0.11, 0.03, 0.31, null], "900 K": [-0.21, -0.02, 0.29, null]}, "conductivity_mass_in_electron_masses": {"300 K": [0.24, 0.24, 0.27, null], "600 K": [0.24, 0.25, 0.27, null], "900 K": [0.25, 0.25, 0.27, null]}, "seebeck_mass_in_electron_masses": {"300 K": [0.23, 0.24, 0.24, null], "600 K": [0.24, 0.24, 0.24, null], "900 K": [0.24, 0.24, 0.25, null]}, "highest_power_factor_over_relaxation_time_1e10_W_per_m_K2_s": {"300 K": 2.0, "600 K": 5.6, "900 K": 10}, "doping_at_that_power_factor_per_cm3": {"300 K": 1e+19, "600 K": 3e+19, "900 K": 5e+19}, "seebeck_coefficient_at_that_power_factor_microvolt_per_K": {"300 K": -129, "600 K": -133, "900 K": -134}, "gap_of_these_bands_eV": 2.84}, "ground_state": {"method": "r²SCAN", "program": "dft", "energy_above_hull_meV_per_atom": 20, "magnetic_order": "none"}, "notes_on_the_results": {"notes": ["The bands are r²SCAN's, corrected by a fit to HSE06's own levels at 36 k-points. Near the edges the fit misses a point that is left out of it by about 6 meV, on average.", "The bands have a gap of 2.84 eV, against a gap of 1.75 eV in r²SCAN with spin–orbit coupling.", "Within 0.3 eV of their bottom, the conduction bands have minima at Γ (one valley).", "A null Seebeck coefficient at one doping is where the Fermi level would lie over 0.5 eV beyond the gap, which wasn't calculated."], "on_the_method": {"known_error": "In our only tests with gaps over 1 eV in r²SCAN, on three oxides and TiCoSb, whose gaps reach 2.2 eV, it fell short of all 14 measured coefficients, typically by a third."}}, "run_times": {"this_property": ["r²SCAN+SOC single point with band energies, 5 runs (24 atoms, 32 k-points): from 14 s (bands at 6 k-points) to 26 s (bands at 45 k-points) on 16 vCPUs (AMD EPYC), summing to 1.8 min.", "Gaussian-process model of a hybrid's correction to the bands, 3 runs: 1 to 2 s each on 4 vCPUs (AMD EPYC), summing to 5 s.", "HSE06+SOC single point with band energies, 4 runs (24 atoms, 16 k-points, light settings): from 76 s (bands at 6 k-points) to 2.0 min (bands at 9 k-points) on 32 vCPUs (AMD EPYC), summing to 6.5 min.", "BoltzTraP2, band interpolation and Boltzmann transport (24 atoms, 14 bands, 88 irreducible k-points): 8 s on 4 vCPUs (AMD EPYC).", "BoltzTraP2, band interpolation and search for valleys (24 atoms, 14 bands, 88 irreducible k-points): 4 s on 4 vCPUs (AMD EPYC).", "Together these used 4.0 vCPU-hours."]}}